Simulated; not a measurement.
{"formula": "CaZn4Ga3", "space_group": "P4/mmm", "property": "relaxed structure and formation energy", "method": {"name": "r²SCAN", "program": "dft", "known_error": "On alloys and other crystals with few anions or none in our tests, it missed measured formation enthalpies by 0.05 eV per atom and volumes by 1.5% on average. Its competing phases and elements may have used any of our builds. Put on one zero, their energies agreed within 0.13 meV per atom in nine of ten, but about one magnetic run in fifty ended in another state."}, "notes": ["A learned potential took the relaxation's first steps, and DFT finished it. No distortion of lower symmetry was looked for, except any that an order of spins or orbitals brings, so the crystal may be unstable against one.", "The hull is built from a list of measured and predicted phases of these elements, in the same method. Most of those were relaxed by a learned potential and then loosely by DFT, which in a few left the potential's cell as it was.", "The states at the Fermi level are averaged over about 0.1 eV.", "A label such as Ga1 counts that element's sites, in the structure's order.", "The formation energy is relative to fcc Ca, hcp Zn and α-Ga.", "Our list of phases has no other structure of this formula, so none was compared."], "structure": {"cell": {"a": 4.239, "c": 8.097}, "sites": [["Ca", "1a", 0, 0, 0], ["Zn", "4i", 0, 0.5, 0.3226], ["Ga", "1b", 0, 0, 0.5], ["Ga", "2h", 0.5, 0.5, 0.1501]], "relaxed_in": "r²SCAN", "before_relaxation": {"source": "a calculated one from the Alexandria database", "space_group": "P4/mmm", "cell": {"a": 4.3, "c": 8.198}, "sites": [["Ca", "1a", 0, 0, 0], ["Zn", "4i", 0, 0.5, 0.3206], ["Ga", "1b", 0, 0, 0.5], ["Ga", "2h", 0.5, 0.5, 0.1502]]}}, "values": {"formation_energy_eV_per_atom": -0.246, "energy_above_hull_meV_per_atom": 44, "cohesive_energy_eV_per_atom": 2.31, "band_gap_eV": 0.0, "states_at_fermi_level_per_eV_per_atom": 0.28, "unenhanced_sommerfeld_coefficient_mJ_per_K2_per_mol_of_atoms": 0.67, "density_g_per_cm3": 5.83, "volume_Å3_per_atom": 18.18, "magnetic_order": "none", "dimensions_of_bonding": 3, "is_polar": false, "nearest_neighbours_Å": {"Ga–Ga": 2.43, "Zn–Ga": 2.54, "Ca–Ga": 3.23}, "neighbours": {"Ca": "8 Ga at 3.23 Å and 8 Zn at 3.36 Å", "Zn": "4 Ga (2 at 2.54 and 2 at 2.56 Å), 5 Zn (1 at 2.87 and 4 at 3.00 Å) and 2 Ca at 3.36 Å", "Ga1": "8 Zn at 2.56 Å [cube]", "Ga2": "1 Ga at 2.43 Å, 4 Zn at 2.54 Å and 4 Ca at 3.23 Å"}, "lowest_mixture_of_other_formulas": [{"formula": "CaZnGa3", "space_group": "I-4m2", "share_of_atoms": 0.465, "formation_energy_eV_per_atom": -0.438, "structure_is_from": "Alexandria"}, {"formula": "Ca4Zn51", "space_group": "R-3", "share_of_atoms": 0.439, "formation_energy_eV_per_atom": -0.196, "structure_is_from": "the Materials Project"}, {"formula": "Ga", "share_of_atoms": 0.096}], "energy_above_that_mixture_meV_per_atom": 44}, "notes_on_the_results": {"notes": ["No lower state came from starting with parallel spins."]}, "run_times": {"relaxation_and_ground_state": ["The learned potential PET-MAD, first guess at the structure, which DFT may not use (8 atoms): 14 s on 4 vCPUs (AMD EPYC).", "r²SCAN single point, 5 runs (8 atoms): from 8 s (216 k-points, light settings) to 14 s (576 k-points) on 4 vCPUs (AMD EPYC), summing to 54 s.", "r²SCAN relaxation (8 atoms, 294 k-points, 5 steps): 18 s on 4 vCPUs (AMD EPYC).", "r²SCAN relaxation (8 atoms, 576 k-points, 4 steps): 8 s on 16 vCPUs (AMD EPYC).", "r²SCAN single point with band energies (8 atoms, 294 k-points, bands at 160 k-points): 15 s on 4 vCPUs (AMD EPYC).", "Together these used 8.9 vCPU-minutes."]}}